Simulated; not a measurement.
{"formula": "La2Rh2O7", "space_group": "Fd-3m", "property": "plasma frequency and Fermi velocity", "method": {"name": "r²SCAN", "program": "The DFT code and BoltzTraP2 26.3.1", "known_error": "In our tests on 28 metals, its plasma frequencies missed the measured ones by 13% in the median and were mostly too high, most of all in the magnets Fe and FeSn, at 1.7 and 2.6 times the measured."}, "notes": ["BoltzTraP2 interpolated the bands from 73 irreducible k-points. The sums over the Fermi surface are at 300 K, without spin–orbit coupling. The plasma frequency is Drude's, unscreened. All electrons are taken to have one mean free path λ, which isn't calculated. Correlations that make electrons heavier are left out.", "These are the figures of the magnetic order that is given, and can change much with that order.", "The remaining notes are on the crystal's structure and ground state.", "Without a U, r²SCAN can turn an insulating oxide or halide with moments into a metal.", "r²SCAN can give a metal moments that are too large, or that the real one lacks, and can choose the wrong order."], "caution": "The crystal's structure or ground state is in some doubt; see the notes after the results.", "structure": {"origin_choice": 2, "cell": {"a": 10.461}, "sites": [["La", "16c", 0, 0, 0], ["Rh", "16d", 0.5, 0.5, 0.5], ["O", "8a", 0.125, 0.125, 0.125], ["O", "48f", 0.4222, 0.125, 0.125]], "relaxed_in": "r²SCAN", "starting_structure": "a calculated one from the Alexandria database"}, "values": {"plasma_frequency_eV": 1.47, "rms_fermi_velocity_1e5_m_per_s": 1.99, "resistivity_times_mean_free_path_1e-16_ohm_m2": 47.7, "spin_polarisation_of_current_percent": -100}, "ground_state": {"method": "r²SCAN", "program": "dft", "energy_above_hull_meV_per_atom": 25, "magnetic_order": "ferromagnetic"}, "notes_on_the_results": {"notes": ["The mean plasma frequency is 0.02 eV for the majority spin and 1.47 eV for the minority spin, which add in squares. In these sums the two spins have 0.00 and 0.27 states per eV and atom. With one relaxation time, the current's spin polarisation is 100%, in favour of the minority spin.", "The remaining notes are on the crystal's structure and ground state.", "The Rh ions lie on a symmetry axis and, by a rough count from the net moment, may have their d level partly filled, and no run started from a Jahn–Teller distortion that alternates from ion to ion. So r²SCAN could have missed a gap that needs such a distortion, or an order of the orbitals or charges.", "The ground state leaves out spin–orbit coupling, which is strong on Rh, and can change or remove the moments, and with them the order and any gap."]}, "run_times": {"this_property": ["r²SCAN single point with band energies, 5 runs (22 atoms, 8×8×8 k-mesh, spin-polarised): from 17 s (bands at 35 k-points) to 67 s (bands at 320 k-points) on 16 vCPUs (AMD EPYC), summing to 3.0 min.", "BoltzTraP2, band interpolation and Boltzmann transport, 3 runs (22 atoms): from 5 s (15 bands, 73 irreducible k-points) to 6 s (14 bands, 35 irreducible k-points) on 4 vCPUs (Intel Xeon), summing to 17 s.", "Together these used 49 vCPU-minutes."]}}